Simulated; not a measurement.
{"material": "amorphous Zr₇₀Y₂₂La₈ oxide", "family": "amorphous high-κ oxides", "design": {"base": "Zr", "second": "Y", "second_percent": 22, "third": "La", "third_percent": 8, "fourth": null, "fourth_percent": 0, "nitrogen": 0}, "nominal_atomic_percent": {"La": 2.81, "O": 64.91, "Y": 7.72, "Zr": 24.56}, "method": "One cell of this glass, which learned potentials quenched from the melt and DFT then relaxed. One cell's values scatter about the glass's. Springs kept the hot anions from pairing. So fast a quench leaves more disorder than a real glass has, and the composition may really crystallise or unmix. VASP then calculated the cells in r²SCAN+rVV10 at one k-point, without spin. A cell counts as relaxed if no force is over 0.15 eV/Å. A learned potential proposes how the ions follow a strain or a field, and directions in which it slides are pinned. That can leave one cell's modulus a fifth too high. The moduli are Voigt's averages, an upper bound. Neighbours are counted within 1.32 times the cation's usual distance to its three nearest anions, and their means are over the cations. The mean bond length averages each kind of bond's median. The formation energy is from the elements' crystals and molecules, whose runs had their own cutoff and k-meshes, with no correction. The electrons' responses are plain r²SCAN's. The spectrum is of independent electrons on a finer mesh, with the empty bands raised by HSE06's shift. Tauc's line is fitted where α is 30,000 to 200,000 per cm, and no gap is given where it ends well below the cells' lowest transitions. The index is at 633 nm, from ε∞ in a finite field, with that spectrum's dispersion.", "check_against_measurements": {"summary": "Against measurements on dense films and bulk glasses of oxides and oxynitrides, this method's mean error, and its root-mean-square error in a change, were: density 1% low and 5% (45 cases); Young's modulus 18% low and 21% (29 cases); index 1% high and 3% (34 cases); dielectric constant κ 3% low and 37% (76 cases); Tauc gap 13% low and 23% (31 cases, and 1 with no value). Over amorphous materials of all sorts, they were 1% high and 2% for 50 bond lengths, and 1% high and 13% for 53 coordination numbers. No formation energy or thermal conductivity was compared.", "properties": {"density": {"bar": "met", "least_change_taken_as_resolved": "12%"}, "Young's modulus": {"bar": "missed, with an error in a change of 21% (23% among films), against a bar of 11% and 64% for predicting no change", "least_change_taken_as_resolved": "26%"}, "refractive index": {"bar": "missed, with an error in a change of 4.1% among films, against a bar of 3.5% and 19% for predicting no change", "least_change_taken_as_resolved": "7%"}, "dielectric constant κ": {"bar": "missed, with an error in a change of 37% (45% among films), against a bar of 15% and 90% for predicting no change", "least_change_taken_as_resolved": "57%"}, "Tauc gap": {"bar": "missed, with an error in a change of 23%, against a bar of 9% and 39% for predicting no change", "least_change_taken_as_resolved": "26%"}, "mean bond length": {"bar": "missed, with an error in a change of 2.7% among films, against a bar of 2% and 22% for predicting no change", "least_change_taken_as_resolved": "4%"}, "mean coordination number": {"bar": "missed, with an error in a change of 13% (15% among films), against a bar of 10% and 69% for predicting no change", "least_change_taken_as_resolved": "17%"}}}, "known_limit": "In the comparison with measurements, five of nine films with much La or Zr had a calculated κ of 1.6 to 1.8 times the measured one, though two of LaLuO₃ had a third too little. So a rise in κ that comes from adding either may not be real.", "atoms_in_the_cell": {"La": 2, "O": 65, "Y": 8, "Zr": 25}, "density_g_per_cm3": 5.739, "youngs_modulus_gpa": 158.572, "mean_coordination": 6.914, "mean_bond_length_angstrom": 2.222, "formation_energy_ev_per_atom": -3.738, "bulk_modulus_gpa": 133.585, "shear_modulus_gpa": 60.888, "failures": [], "structure_from_the_learned_potential": {"cubic_cell_side_angstrom": 10.822, "positions_angstrom": {"La": [[7.21, 4.819, 1.29], [1.63, 0.546, 8.411]], "O": [[8.716, 2.825, 1.719], [2.325, 6.947, 6.275], [9.221, 8.227, 5.969], [0.528, 1.263, 10.366], [6.682, 7.271, 0.281], [0.178, 7.369, 7.64], [8.575, 1.389, 10.441], [8.444, 7.683, 8.762], [5.989, 4.705, 9.914], [8.659, 10.155, 9.282], [6.304, 2.367, 8.452], [6.096, 0.986, 3.075], [1.811, 1.976, 6.561], [0.662, 3.044, 1.493], [8.503, 1.136, 3.653], [8.531, 10.54, 6.902], [5.74, 6.287, 2.51], [5.361, 8.756, 5.916], [7.3, 9.644, 4.336], [3.44, 6.569, 3.87], [3.74, 3.778, 8.473], [3.327, 4.424, 5.963], [3.474, 10.649, 6.392], [0.663, 3.244, 4.399], [4.023, 8.338, 0.203], [10.493, 8.656, 1.045], [7.061, 6.631, 4.788], [10.595, 1.01, 4.985], [0.563, 9.867, 6.623], [0.312, 9.468, 9.452], [1.025, 4.27, 9.59], [1.923, 10.207, 0.625], [1.058, 5.453, 2.131], [6.136, 10.694, 10.662], [10.416, 0.468, 1.879], [3.723, 5.841, 0.52], [5.827, 6.098, 7.777], [6.115, 1.055, 5.792], [1.976, 7.955, 1.834], [0.84, 6.601, 10.515], [8.434, 5.561, 6.842], [5.667, 8.497, 8.823], [1.982, 9.323, 4.409], [8.081, 9.85, 1.164], [3.589, 3.941, 3.233], [2.928, 9.492, 9.066], [3.822, 1.153, 9.364], [1.658, 0.793, 3.039], [0.5, 4.573, 6.978], [0.029, 6.354, 4.576], [3.859, 1.347, 4.39], [6.042, 3.769, 6.035], [3.203, 6.731, 8.79], [8.961, 3.804, 4.396], [5.047, 8.999, 2.94], [9.424, 5.377, 0.248], [10.262, 1.693, 8.055], [8.738, 6.436, 2.69], [8.423, 2.507, 6.515], [3.221, 3.046, 0.57], [6.012, 2.565, 0.875], [10.318, 9.052, 3.838], [6.236, 3.613, 3.37], [8.648, 3.855, 8.921], [3.875, 0.783, 1.394]], "Y": [[9.995, 3.08, 10.545], [7.123, 8.074, 2.817], [1.893, 5.033, 4.245], [10.011, 5.753, 8.716], [5.138, 5.268, 4.47], [7.073, 7.668, 6.789], [3.701, 8.516, 7.246], [4.298, 2.346, 6.584]], "Zr": [[10.42, 6.63, 1.474], [2.413, 5.161, 7.594], [4.006, 7.39, 2.205], [5.026, 6.592, 9.757], [4.852, 2.846, 9.927], [10.256, 2.252, 3.127], [7.213, 2.425, 4.741], [5.295, 10.363, 4.662], [0.681, 7.991, 5.61], [7.465, 1.082, 1.496], [1.865, 1.439, 1.093], [6.972, 4.365, 7.831], [1.996, 0.516, 5.075], [10.584, 2.801, 6.28], [9.81, 9.039, 7.893], [2.01, 4.758, 0.477], [4.201, 10.366, 10.635], [4.586, 2.389, 2.575], [1.868, 8.311, 10.468], [8.281, 1.331, 8.24], [7.19, 8.928, 10.118], [8.922, 5.782, 4.814], [9.984, 10.473, 0.075], [9.11, 10.258, 4.947], [0.996, 9.598, 2.584]]}}, "structure_relaxed_by_dft": {"cubic_cell_side_angstrom": 10.763, "positions_angstrom": {"La": [[7.194, 4.797, 1.281], [1.604, 0.539, 8.339]], "O": [[8.682, 2.814, 1.714], [2.31, 6.905, 6.243], [9.186, 8.12, 5.91], [0.517, 1.237, 10.302], [6.638, 7.214, 0.276], [0.191, 7.311, 7.602], [8.515, 1.37, 10.384], [8.396, 7.625, 8.73], [5.973, 4.682, 9.854], [8.612, 10.093, 9.221], [6.253, 2.332, 8.404], [6.061, 0.989, 3.072], [1.802, 1.999, 6.533], [0.673, 3.034, 1.454], [8.463, 1.118, 3.622], [8.445, 10.426, 6.85], [5.71, 6.259, 2.502], [5.316, 8.697, 5.856], [7.251, 9.581, 4.305], [3.428, 6.568, 3.885], [3.732, 3.811, 8.47], [3.311, 4.402, 5.967], [3.446, 10.619, 6.361], [0.712, 3.195, 4.371], [4.015, 8.282, 0.194], [10.423, 8.603, 1.04], [7.021, 6.597, 4.765], [10.528, 1.009, 4.962], [0.539, 9.818, 6.57], [0.317, 9.384, 9.392], [1.042, 4.234, 9.493], [1.927, 10.133, 0.612], [1.098, 5.4, 2.142], [6.113, 10.659, 10.581], [10.361, 0.453, 1.87], [3.719, 5.796, 0.517], [5.751, 6.079, 7.705], [6.078, 1.039, 5.778], [1.939, 7.876, 1.808], [0.825, 6.532, 10.478], [8.368, 5.542, 6.825], [5.632, 8.47, 8.764], [1.989, 9.296, 4.372], [8.02, 9.772, 1.161], [3.579, 3.954, 3.216], [2.926, 9.452, 8.996], [3.761, 1.173, 9.318], [1.651, 0.82, 3.0], [0.453, 4.574, 6.904], [0.055, 6.339, 4.48], [3.831, 1.374, 4.367], [5.994, 3.741, 6.006], [3.125, 6.736, 8.785], [8.983, 3.77, 4.443], [5.009, 8.967, 2.898], [9.397, 5.33, 0.285], [10.172, 1.676, 8.004], [8.689, 6.383, 2.696], [8.337, 2.506, 6.506], [3.237, 3.032, 0.597], [5.996, 2.561, 0.879], [10.259, 8.997, 3.793], [6.221, 3.609, 3.365], [8.586, 3.849, 8.891], [3.875, 0.766, 1.388]], "Y": [[9.94, 3.057, 10.471], [7.094, 8.027, 2.777], [1.899, 5.005, 4.259], [9.92, 5.744, 8.706], [5.116, 5.255, 4.482], [7.026, 7.646, 6.743], [3.676, 8.479, 7.19], [4.27, 2.314, 6.586]], "Zr": [[10.402, 6.591, 1.525], [2.362, 5.134, 7.587], [3.984, 7.336, 2.196], [4.99, 6.557, 9.693], [4.834, 2.843, 9.89], [10.227, 2.238, 3.097], [7.172, 2.406, 4.726], [5.251, 10.308, 4.609], [0.692, 7.947, 5.564], [7.428, 1.07, 1.484], [1.879, 1.428, 1.06], [6.922, 4.342, 7.785], [1.979, 0.56, 5.031], [10.479, 2.81, 6.231], [9.763, 8.978, 7.841], [2.001, 4.723, 0.472], [4.176, 10.309, 10.558], [4.561, 2.395, 2.563], [1.88, 8.225, 10.369], [8.192, 1.292, 8.205], [7.154, 8.875, 10.066], [8.896, 5.784, 4.816], [9.938, 10.398, 0.072], [9.06, 10.196, 4.898], [1.006, 9.543, 2.551]]}}, "run_times": ["melt and quench on the learned potential PET-MAD-S 1.6 (with VASP's single points, to correct its pressure), 6 runs (97 to 102 atoms): 8,695 to 11,865 s each on 4 vCPUs (AMD EPYC).", "r²SCAN+rVV10 relaxation in VASP, 6 runs (97 to 102 atoms): 365 to 1,130 s each on 16 vCPUs (AMD EPYC, Intel Xeon).", "r²SCAN response to a field in VASP, 4 runs (97 to 102 atoms): 2,381 to 4,067 s each on 16 vCPUs (AMD EPYC).", "r²SCAN+rVV10 force constants in VASP, 4 runs (97 to 102 atoms): 659 to 855 s each on 16 vCPUs (AMD EPYC, Intel Xeon).", "r²SCAN+rVV10 elastic constants in VASP, 6 runs (97 to 102 atoms): 1,037 to 2,238 s each on 16 vCPUs (AMD EPYC, Intel Xeon).", "HSE06 levels in VASP, 4 runs (97 to 102 atoms): 255 to 576 s each on 16 vCPUs (AMD EPYC, Intel Xeon).", "r²SCAN optical spectrum in VASP, 4 runs (97 to 102 atoms): 814 to 1,488 s each on 16 vCPUs (AMD EPYC, Intel Xeon)."]}